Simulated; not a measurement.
{"material": "amorphous B₇₄H₁₂C₇N₇ at 2.340 g/cm³", "family": "covalent amorphous films", "design": {"base": "B", "second": "N", "second_percent": 7, "third": "H", "third_percent": 12, "fourth": "C", "fourth_percent": 7, "packing": 93}, "nominal_atomic_percent": {"B": 74.0, "C": 7.0, "H": 12.0, "N": 7.0}, "method": "One cell of this glass, which learned potentials quenched from the melt and DFT then relaxed. One cell's values scatter about the glass's. Springs hindered gas molecules from forming while it was hot, and where there is Si they also hinder any O from bonding to C or H. The density is an input. So fast a quench leaves far more dangling bonds than a real film has, and the composition may really crystallise or unmix. VASP then calculated the cells in r²SCAN+rVV10 at one k-point, without spin. A cell counts as relaxed if no force is over 0.15 eV/Å. A learned potential proposes how the ions follow a strain or a field, and directions in which it slides are pinned. That can leave one cell's modulus a fifth too high. The moduli are Voigt's averages, an upper bound. Neighbours are counted within 0.4 Å of the sum of their covalent radii but not across four-membered rings, and their means are over the atoms other than hydrogen. The mean bond length averages each kind of bond's median, and leaves out bonds to hydrogen. The formation energy is from the elements' crystals and molecules, whose runs had their own cutoff and k-meshes, with no correction. The electrons' responses are plain r²SCAN's. The spectrum is of independent electrons on a finer mesh, with the empty bands raised by HSE06's shift. The index is at 633 nm, from ε∞ in a finite field, with that spectrum's dispersion. A defect's absorption can pull a cell's index below √ε∞.", "check_against_measurements": {"summary": "Against measurements on deposited films, at their measured densities, this method's mean error, and its root-mean-square error in a change, were: Young's modulus 15% high and 31% (9 cases, and 4 with no value); index 31% high and 76% (10 cases, and 7 with no value); dielectric constant κ 4% low and 23% (13 cases, and 1 with no value). Over amorphous materials of all sorts, they were 1% high and 2% for 50 bond lengths, and 1% high and 13% for 53 coordination numbers. The index did no better than predicting no change. No formation energy or thermal conductivity was compared.", "properties": {"Young's modulus": {"bar": "missed, with an error in a change of 31%, against a bar of 22% and 143% for predicting no change", "least_change_taken_as_resolved": "37%"}, "dielectric constant κ": {"bar": "missed, with an error in a change of 23%, against a bar of 15% and 40% for predicting no change", "least_change_taken_as_resolved": "27%"}, "mean bond length": {"bar": "missed, with an error in a change of 2.7% among films, against a bar of 2% and 22% for predicting no change", "least_change_taken_as_resolved": "4%"}, "mean coordination number": {"bar": "missed, with an error in a change of 13% (15% among films), against a bar of 10% and 69% for predicting no change", "least_change_taken_as_resolved": "17%"}}, "failed": {"refractive index": "an error in a change of 76%, against a bar of 3.5% and 18% for predicting no change"}}, "atoms_in_the_cell": {"B": 80, "C": 8, "H": 13, "N": 7}, "density_g_per_cm3": 2.34, "youngs_modulus_gpa": 298.139, "mean_coordination": 5.358, "mean_bond_length_angstrom": 1.744, "formation_energy_ev_per_atom": 0.071, "pressure_gpa": 2.63, "bulk_modulus_gpa": 191.787, "shear_modulus_gpa": 120.129, "hse06_gap_between_levels_at_gamma_ev": 0.591, "failures": ["It gave no response to a field. Its ε∞ was very uneven or far too large, as a level in the gap can make it, and is left out."], "structure_from_the_learned_potential": {"cubic_cell_side_angstrom": 9.129, "positions_angstrom": {"B": [[8.228, 7.016, 7.845], [7.653, 6.06, 0.075], [5.012, 3.16, 1.586], [5.878, 5.623, 6.856], [4.592, 4.286, 5.26], [1.685, 5.564, 8.878], [5.178, 0.834, 8.242], [6.292, 2.272, 7.855], [3.633, 1.371, 8.795], [7.42, 5.568, 7.569], [3.296, 2.015, 4.723], [6.706, 2.699, 1.726], [1.367, 3.081, 1.073], [0.558, 5.751, 5.808], [7.361, 2.231, 4.951], [2.279, 7.272, 9.098], [3.283, 5.334, 4.829], [2.218, 0.07, 6.911], [9.033, 1.758, 4.517], [6.708, 5.928, 4.569], [6.731, 7.13, 6.609], [3.868, 3.965, 3.691], [7.532, 7.497, 5.03], [2.443, 8.876, 5.169], [2.152, 2.906, 5.738], [3.537, 7.044, 4.811], [8.414, 4.345, 6.678], [5.767, 1.576, 2.652], [3.185, 4.98, 7.93], [7.35, 8.927, 0.63], [0.942, 7.912, 0.929], [7.259, 3.912, 5.422], [3.356, 7.83, 6.366], [9.123, 5.2, 0.292], [5.006, 7.246, 7.087], [5.901, 3.469, 0.101], [0.09, 5.58, 7.617], [8.167, 8.091, 6.537], [0.13, 7.53, 5.279], [1.321, 1.87, 6.77], [4.783, 2.74, 4.681], [1.328, 2.678, 8.39], [2.434, 3.949, 9.109], [2.044, 1.105, 8.283], [4.555, 2.321, 7.699], [8.467, 1.199, 0.696], [6.625, 7.305, 0.844], [3.612, 1.791, 1.487], [9.077, 2.897, 7.369], [6.153, 5.095, 8.652], [7.317, 2.394, 0.086], [1.382, 4.798, 1.292], [0.966, 3.429, 4.385], [3.962, 9.078, 3.341], [6.942, 0.639, 8.144], [5.899, 8.598, 8.928], [7.444, 2.758, 6.685], [1.066, 0.949, 2.198], [1.741, 4.697, 5.336], [2.357, 2.901, 3.438], [3.995, 3.036, 0.159], [3.118, 4.38, 6.328], [8.413, 7.557, 0.428], [2.208, 4.604, 3.612], [1.409, 8.615, 8.436], [2.106, 7.454, 7.415], [8.998, 3.918, 1.377], [7.388, 0.942, 1.974], [8.704, 9.06, 8.585], [4.364, 0.081, 0.678], [0.534, 7.081, 6.892], [3.943, 2.86, 6.176], [8.761, 4.637, 4.945], [4.92, 7.159, 8.932], [0.887, 0.588, 0.412], [8.547, 6.227, 4.393], [8.93, 2.942, 0.004], [8.635, 1.516, 6.337], [8.328, 3.298, 3.929], [4.657, 5.788, 8.025]], "C": [[2.139, 2.088, 2.08], [1.06, 8.472, 4.43], [8.014, 0.192, 3.225], [0.316, 0.502, 3.571], [7.186, 8.483, 3.896], [5.937, 1.784, 4.286], [6.003, 4.882, 5.475], [7.831, 3.671, 2.439]], "H": [[3.672, 7.376, 1.513], [6.189, 8.401, 3.506], [3.979, 4.981, 1.878], [4.553, 7.036, 2.988], [6.251, 7.114, 1.945], [1.429, 7.795, 3.658], [7.37, 4.658, 2.541], [5.443, 4.918, 2.676], [1.439, 7.873, 2.011], [5.662, 0.85, 4.786], [1.806, 6.403, 2.575], [6.32, 6.104, 3.445], [8.867, 6.337, 3.253]], "N": [[1.962, 5.418, 2.456], [4.526, 0.658, 2.132], [3.273, 0.631, 4.358], [3.696, 7.736, 0.559], [4.061, 7.66, 3.609], [8.11, 0.315, 7.182], [4.612, 4.375, 2.418]]}}, "structure_relaxed_by_dft": {"cubic_cell_side_angstrom": 9.129, "positions_angstrom": {"B": [[8.217, 7.083, 7.864], [7.711, 6.016, 0.064], [5.037, 3.129, 1.585], [5.847, 5.697, 6.82], [4.594, 4.276, 5.23], [1.767, 5.607, 8.939], [5.153, 0.792, 8.232], [6.246, 2.321, 7.816], [3.602, 1.341, 8.737], [7.387, 5.627, 7.527], [3.316, 2.02, 4.629], [6.749, 2.668, 1.745], [1.372, 3.032, 1.029], [0.574, 5.818, 5.793], [7.375, 2.258, 4.964], [2.287, 7.282, 0.051], [3.279, 5.332, 4.834], [2.226, 0.042, 6.892], [9.084, 1.772, 4.537], [6.741, 5.92, 4.52], [6.786, 7.151, 6.675], [3.83, 3.868, 3.694], [7.54, 7.479, 5.046], [2.506, 8.886, 5.193], [2.133, 2.895, 5.622], [3.53, 7.045, 4.771], [8.372, 4.368, 6.711], [5.799, 1.538, 2.65], [3.206, 4.974, 7.853], [7.312, 8.893, 0.659], [0.9, 7.943, 1.035], [7.246, 3.982, 5.441], [3.37, 7.78, 6.385], [0.087, 5.256, 0.272], [5.011, 7.314, 7.119], [5.879, 3.502, 0.06], [0.056, 5.601, 7.623], [8.17, 8.125, 6.533], [0.132, 7.545, 5.298], [1.254, 1.92, 6.683], [4.786, 2.722, 4.687], [1.329, 2.684, 8.33], [2.44, 3.961, 9.09], [2.0, 1.118, 8.213], [4.549, 2.297, 7.64], [8.275, 1.18, 0.613], [6.589, 7.278, 0.843], [3.564, 1.722, 1.469], [9.063, 2.94, 7.378], [6.123, 5.177, 8.699], [7.292, 2.429, 0.009], [1.402, 4.752, 1.28], [0.929, 3.504, 4.354], [4.003, 9.053, 3.322], [6.964, 0.7, 8.208], [5.893, 8.573, 8.877], [7.419, 2.814, 6.683], [1.094, 0.828, 2.215], [1.721, 4.748, 5.313], [2.257, 2.884, 3.452], [3.989, 3.0, 0.185], [3.11, 4.372, 6.292], [8.387, 7.542, 0.493], [2.202, 4.623, 3.611], [1.455, 8.634, 8.518], [2.104, 7.515, 7.471], [8.971, 3.884, 1.32], [7.364, 0.877, 2.013], [8.714, 8.985, 8.57], [4.366, 0.045, 0.672], [0.553, 7.078, 6.916], [3.913, 2.864, 6.159], [8.768, 4.662, 4.972], [4.956, 7.082, 9.018], [0.781, 0.647, 0.382], [8.579, 6.233, 4.391], [8.955, 2.812, 0.018], [8.593, 1.561, 6.347], [8.325, 3.335, 3.949], [4.637, 5.83, 7.992]], "C": [[2.101, 2.029, 2.069], [1.087, 8.497, 4.482], [8.047, 0.18, 3.259], [0.356, 0.491, 3.625], [7.205, 8.476, 3.909], [5.965, 1.795, 4.284], [5.964, 4.961, 5.452], [7.848, 3.647, 2.433]], "H": [[3.679, 7.393, 1.607], [6.2, 8.454, 3.522], [3.959, 4.95, 1.92], [4.656, 7.006, 3.013], [6.203, 7.146, 1.955], [1.511, 7.82, 3.72], [7.408, 4.649, 2.524], [5.416, 4.859, 2.744], [1.336, 7.921, 2.155], [5.69, 0.843, 4.762], [1.847, 6.409, 2.51], [6.453, 5.997, 3.356], [8.898, 6.341, 3.249]], "N": [[1.961, 5.41, 2.442], [4.533, 0.653, 2.107], [3.311, 0.605, 4.307], [3.719, 7.694, 0.631], [4.091, 7.623, 3.582], [8.093, 0.351, 7.191], [4.599, 4.319, 2.432]]}}, "run_times": ["melt and quenches on learned NEPs in LAMMPS, and an anneal on PET-MAD-S 1.6, 6 runs (107 to 110 atoms): 6,403 to 7,460 s each on 4 vCPUs (AMD EPYC).", "r²SCAN+rVV10 relaxation in VASP, 6 runs (107 to 110 atoms): 399 to 1,043 s each on 16 vCPUs (AMD EPYC, Intel Xeon).", "r²SCAN response to a field in VASP, with no result: 45 s on 16 vCPUs (AMD EPYC).", "r²SCAN+rVV10 elastic constants in VASP, 6 runs (107 to 110 atoms): 652 to 1,230 s each on 16 vCPUs (AMD EPYC, Intel Xeon).", "HSE06 levels in VASP, 4 runs (108 to 110 atoms): 35 to 61 s each on 16 vCPUs (Intel Xeon).", "r²SCAN optical spectrum in VASP, 4 runs (108 to 110 atoms): 203 to 260 s each on 16 vCPUs (AMD EPYC, Intel Xeon).", "r²SCAN response to a field in VASP, 3 runs (108 to 109 atoms): 586 to 1,269 s each on 16 vCPUs (AMD EPYC, Intel Xeon).", "r²SCAN+rVV10 force constants in VASP, 3 runs (108 to 109 atoms): 448 to 563 s each on 16 vCPUs (AMD EPYC)."]}